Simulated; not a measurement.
{"material": "amorphous Si₅₇B₃₃Al₁₀ oxynitride with 16% N", "nominal_atomic_percent": {"Al": 3.77, "B": 12.44, "N": 9.97, "O": 52.34, "Si": 21.49}, "how_its_cells_were_made": "The learned potential PET-MAD-S 1.6 cooled 6 melts of about 100 atoms (starting temperature 4000 to 4400 K) at 110 to 120 K/ps, with its pressure corrected to DFT's, to 45% of their starting temperature, and then to 300 K in a few ps. VASP, in r²SCAN+rVV10 without spin, then relaxed each glass's atoms and volume at 0 K. Springs kept the hot anions from pairing. So fast a quench leaves more disorder than a real glass has, and the composition may really crystallise or unmix.", "caution": "Some of these results are doubtful; see the notes after them.", "cell": "Number 2 of 6. One cell's values scatter about the glass's.", "atoms_in_the_cell": {"Al": 3, "B": 13, "N": 10, "O": 53, "Si": 22}, "structure": {"method": "A learned potential's quench, last relaxed in r²SCAN+rVV10 by our DFT code.", "cubic_cell_side_angstrom": 11.407, "positions_angstrom": {"Al": [[3.68, 3.28, 6.38], [5.89, 4.49, 4.93], [2.74, 3.7, 8.89]], "B": [[3.56, 4.39, 0.04], [1.71, 1.47, 7.04], [2.37, 9.65, 0.95], [8.55, 5.73, 0.1], [1.23, 6.09, 9.96], [2.79, 6.98, 4.12], [4.83, 10.36, 0.61], [4.01, 6.23, 6.17], [9.83, 9.33, 8.54], [10.94, 0.49, 8.43], [1.65, 4.71, 4.26], [9.01, 6.9, 9.25], [9.46, 10.11, 4.92]], "N": [[3.21, 3.23, 10.6], [9.35, 8.18, 8.79], [10.61, 10.96, 5.15], [0.55, 6.91, 10.7], [3.36, 7.21, 5.45], [7.49, 4.74, 11.31], [8.23, 7.53, 3.43], [10.41, 10.51, 8.07], [2.27, 2.73, 7.39], [0.49, 0.78, 7.4]], "O": [[0.48, 2.98, 11.04], [1.67, 10.54, 4.09], [2.48, 4.61, 0.91], [6.32, 7.17, 11.0], [10.97, 10.67, 2.5], [1.35, 9.79, 6.51], [9.26, 2.8, 11.02], [6.07, 0.52, 4.4], [1.68, 10.85, 0.89], [4.11, 4.91, 5.67], [3.44, 1.24, 3.67], [3.24, 8.07, 3.38], [10.32, 6.43, 4.71], [2.31, 3.55, 3.9], [5.93, 7.72, 2.04], [5.52, 2.23, 2.53], [4.4, 3.91, 7.96], [7.22, 0.27, 2.1], [9.5, 4.58, 6.35], [6.74, 2.11, 0.19], [6.7, 4.77, 6.8], [10.65, 7.72, 1.76], [6.01, 5.4, 9.28], [2.03, 2.15, 1.61], [8.57, 5.86, 8.43], [10.77, 0.77, 0.49], [4.95, 2.78, 5.15], [9.94, 3.86, 3.88], [4.72, 6.48, 7.31], [5.91, 5.96, 4.02], [4.71, 5.1, 0.14], [8.58, 1.56, 4.0], [4.86, 0.3, 0.85], [2.52, 0.71, 6.13], [8.31, 3.16, 1.99], [0.64, 4.6, 5.18], [11.02, 9.52, 0.02], [3.72, 9.6, 0.75], [7.36, 3.79, 4.41], [8.19, 8.48, 0.95], [5.77, 8.48, 4.49], [8.31, 10.43, 4.25], [10.53, 1.3, 9.41], [9.1, 6.56, 10.58], [8.87, 5.93, 1.41], [9.57, 8.85, 5.45], [3.85, 9.96, 5.38], [8.06, 6.79, 6.0], [0.71, 1.44, 3.71], [1.7, 8.48, 1.12], [5.99, 9.73, 0.25], [2.05, 5.91, 3.74], [1.87, 5.27, 9.19]], "Si": [[7.92, 3.2, 0.43], [8.27, 5.48, 6.91], [10.62, 1.97, 10.86], [4.17, 8.53, 4.7], [0.03, 10.79, 0.94], [4.98, 1.64, 3.96], [6.1, 1.21, 1.37], [2.4, 10.61, 5.54], [0.25, 8.04, 0.48], [9.06, 7.47, 1.9], [11.41, 10.7, 6.67], [1.93, 3.14, 0.33], [0.24, 11.28, 3.82], [10.45, 4.85, 5.04], [2.11, 2.09, 3.21], [6.6, 8.31, 0.69], [8.52, 3.13, 3.57], [6.09, 5.57, 10.87], [5.45, 5.14, 7.87], [7.56, 0.34, 3.7], [9.06, 7.42, 4.89], [6.49, 7.36, 3.51]]}}, "density": {"method": "The volume that VASP's r²SCAN+rVV10 gave after the learned potential's quench.", "known_error": "It was 4% from the measured density (root mean square) in 45 oxide glasses and dense films.", "caution": "Some of these results are doubtful; see the notes after them.", "g_per_cm3": 2.04, "notes_on_the_results": {"caution": ["In this cell, 10% of the volume lies over 2.2 Å from any atom, where another cell of this glass has 3%. Such holes can put the density, the conductivity and the dielectric constants far under a dense film's."]}}, "thermal_conductivity": {"method": "Calculated by the harmonic theory of Allen and Feldman, in r²SCAN+rVV10 without spin, by our plane-wave PAW DFT code. That relaxed the cell's atoms again at its volume, to 0.003 eV/Å, and found its force constants by perturbation theory, at 500 eV and Γ. They were interpolated to 4×4×4 wavevectors, with the long-ranged forces of the Born charges. A mode's diffusivity sums its couplings to the others by the heat flux, and we gave that sum's delta function a Gaussian's standard deviation of 1.7 meV, which is four spacings of the lower half of the modes. The modes have Bose–Einstein statistics, and the structure is frozen at every temperature. Anharmonicity, the long free paths of sound waves, any electrons' heat and a film's interfaces are left out.", "known_error": "It usually reads low, and it failed its check on films. For about 55 bulk oxide glasses at room temperature, it gave a median 0.8 of the measured value, and 0.65 to 1.1 for eight in ten. About a quarter of those were measured as diffusivities, which we multiplied by our own heat capacities. For 19 oxide and nitride films the median was 0.8 too, but that range was 0.5 to 1.6, and it predicted the changes between one laboratory's films no better than assuming none. In–Zn and In–Ga–Zn oxides read 0.45 to 0.75, and no oxide of Hf or Zr could be checked. Other temperatures are nearly unchecked, and the cold values can be much lower still, as Si₃N₄'s was at 100 K.", "at_300_k_w_per_m_k": 0.741, "along_x_y_and_z_at_300_k_w_per_m_k": [0.797, 0.761, 0.665], "by_temperature_w_per_m_k": {"100 K": 0.356, "150 K": 0.498, "200 K": 0.602, "250 K": 0.681, "300 K": 0.741, "400 K": 0.826, "500 K": 0.881, "600 K": 0.918}}, "dielectric_response": {"method": "Perturbation theory in r²SCAN+rVV10 by our DFT code, on a shifted 2×2×2 mesh, with the ions' part from the harmonic modes at Γ. One soft mode can dominate that part in a cell.", "known_error": "These weren't themselves checked against measurements. In 356 oxide cells both constants were a median 2% above those of a method in VASP, whose static constant erred by about 25% against measured oxides. That one was 1.6 to 1.8 times too high for five of nine films with much La or Zr, and only 0.4 to 0.6 of the four highest measured constants, those of Nb₂O₅, SrTa₂O₆, LaLuO₃ and a bismuth borate.", "electronic_dielectric_constant": 2.26, "static_dielectric_constant": 3.9, "mean_born_charges_e": {"Al": 2.72, "B": 2.11, "N": -1.9, "O": -1.62, "Si": 3.15}}, "notes_on_the_results": {"caution": ["In this cell, as last relaxed in r²SCAN+rVV10 by our DFT code, boron has only two neighbours within 2 Å at 2 of 13 sites. The learned potential's fast quench often leaves such atoms, which a real glass needn't have. In r²SCAN+rVV10, cells with them typically have a harmonic mode at 1,800 to 2,100 cm⁻¹, which cells without them lack."]}, "run_times": ["r²SCAN+rVV10 relaxation, perturbation theory with a field and Allen–Feldman sums in our DFT code (101 atoms): 711 s on 16 vCPUs (AMD EPYC)."]}